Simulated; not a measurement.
{"formula": "Y4Al2O9", "space_group": "P2_1/c", "property": "Bader charges", "method": {"name": "r²SCAN, with Bader's analysis of the density", "program": "our DFT code", "known_error": "In our tests on over 100 crystals, our DFT code's and VASP's mean charges of an element differed by 0.01 e in the median, and by about 0.3 e at most, in perchlorates, where our DFT code's match a calculation with all the electrons."}, "notes": ["Sites are numbered by element in the order of the structure's list, and are given only where an element's atoms differ by 0.05 e or more.", "A Bader charge is not an oxidation state: in a salt it's usually smaller, and in an alloy it also counts how the atoms share the space.", "Our own script averages the atoms' charges, and gives any maximum of the density on a bond between two like atoms of a non-metal or metalloid to those atoms.", "The remaining notes are on the crystal's structure and ground state.", "The gap in r²SCAN is typically 20 to 30% too narrow, by our tests."], "structure": {"cell": {"a": 7.373, "b": 10.47, "c": 11.136, "beta": 108.53}, "sites": [["Y", "4e", 0.0232, 0.0956, 0.3064], ["Y", "4e", 0.1624, 0.621, 0.5845], ["Y", "4e", 0.3394, 0.1272, 0.9382], ["Y", "4e", 0.476, 0.6098, 0.2146], ["Al", "4e", 0.217, 0.1798, 0.6277], ["Al", "4e", 0.3459, 0.6777, 0.886], ["O", "4e", 0.0738, 0.2349, 0.4807], ["O", "4e", 0.0777, 0.506, 0.3932], ["O", "4e", 0.2115, 0.0171, 0.653], ["O", "4e", 0.2107, 0.7366, 0.2526], ["O", "4e", 0.2309, 0.2387, 0.2687], ["O", "4e", 0.304, 0.5185, 0.8389], ["O", "4e", 0.3628, 0.731, 0.0378], ["O", "4e", 0.4334, 0.2391, 0.6163], ["O", "4e", 0.436, 0.5074, 0.608]], "relaxed_in": "r²SCAN", "starting_structure": "a measured one from the Crystallography Open Database"}, "values": {"mean_charges_e": {"Y": 2.26, "Al": 2.55, "O": -1.57}, "charges_of_unlike_sites_e": {"O1": -1.59, "O2": -1.48, "O3": -1.6, "O4": -1.57, "O5": -1.59, "O6": -1.6, "O7": -1.59, "O8": -1.66, "O9": -1.46}, "mean_basin_volumes_Å3": {"Y": 12.7, "Al": 3.6, "O": 16.2}}, "ground_state": {"method": "r²SCAN", "program": "our DFT code", "energy_above_hull_meV_per_atom": 20, "magnetic_order": "none"}, "run_times": {"this_property": ["Our DFT code, r²SCAN single point with Bader charges (60 atoms, 48 k-points): 30 s on 16 vCPUs (AMD EPYC)."]}}